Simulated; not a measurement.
{"material": "amorphous Hf₅₆Nb₄₄ oxide", "nominal_atomic_percent": {"Hf": 17.39, "Nb": 13.66, "O": 68.94}, "how_its_cells_were_made": "The learned potential PET-MAD-S 1.6 cooled 6 melts of about 102 atoms (starting temperature 4000 to 4500 K) at 89 to 99 K/ps, with its pressure corrected to DFT's, to 45% of their starting temperature, and then to 300 K in a few ps. VASP, in r²SCAN+rVV10 without spin, then relaxed each glass's atoms and volume at 0 K. Springs kept the hot anions from pairing. So fast a quench leaves more disorder than a real glass has, and the composition may really crystallise or unmix.", "cells": 6, "density": {"method": "The volume that VASP's r²SCAN+rVV10 gave after the learned potential's quench.", "known_error": "It was 4% from the measured density (root mean square) in 45 oxide glasses and dense films.", "g_per_cm3": 6.87}, "thermal_conductivity": {"method": "Calculated by the harmonic theory of Allen and Feldman, in r²SCAN+rVV10 without spin, by our plane-wave PAW DFT code. That relaxed each cell's atoms again at its volume, to 0.003 eV/Å, and found its force constants by perturbation theory, at 500 eV and Γ. They were interpolated to 4×4×4 wavevectors, with the long-ranged forces of the Born charges. A mode's diffusivity sums its couplings to the others by the heat flux, and we gave that sum's delta function a Gaussian's standard deviation of 1.1 meV, which is four spacings of the lower half of the modes. The modes have Bose–Einstein statistics, and the structure is frozen at every temperature. Anharmonicity, the long free paths of sound waves, any electrons' heat and a film's interfaces are left out.", "known_error": "It usually reads low, and it failed its check on films. For about 55 bulk oxide glasses at room temperature, it gave a median 0.8 of the measured value, and 0.65 to 1.1 for eight in ten. About a quarter of those were measured as diffusivities, which we multiplied by our own heat capacities. For 19 oxide and nitride films the median was 0.8 too, but that range was 0.5 to 1.6, and it predicted the changes between one laboratory's films no better than assuming none. In–Zn and In–Ga–Zn oxides read 0.45 to 0.75, and no oxide of Hf or Zr could be checked. Other temperatures are nearly unchecked, and the cold values can be much lower still, as Si₃N₄'s was at 100 K.", "numerical_tests": "In tests on three to fourteen oxide cells each, other k-points, a higher cutoff or HSE06 moved the value at 300 K by under 2%. Twice the atoms moved Al₂O₃'s by 2%, and SiO₂'s by −1 ± 8%. VASP's force constants, with our own sum, agreed within 3% in two cells.", "cautions": ["Some of these results are doubtful; see the notes after them."], "at_300_k_w_per_m_k": 0.76, "its_standard_error_over_the_cells": 0.02, "by_cell_at_300_k_w_per_m_k": {"1": 0.755, "2": 0.799, "3": 0.72, "4": 0.712, "5": 0.804, "6": 0.767}, "thermal_diffusivity_at_300_k_mm2_per_s": 0.326, "by_temperature_w_per_m_k": {"100 K": 0.379, "150 K": 0.518, "200 K": 0.623, "250 K": 0.701, "300 K": 0.76, "400 K": 0.835, "500 K": 0.879, "600 K": 0.906}, "notes_on_the_results": {"cautions": ["In cells 1, 2, 4 and 5, some interpolated modes away from Γ are imaginary, and are left out."]}}, "minimum_thermal_conductivity": {"method": "Cahill and Pohl's formula, for comparison, with the speeds of sound from Voigt's averages of VASP's r²SCAN+rVV10 elastic constants. For those a learned potential proposed how the ions follow a strain.", "known_error": "For about 75 oxides and nitrides, the value at 300 K was a median 1.0 times the measured one, and 0.7 to 1.6 for eight in ten. Such cells' Young's moduli average about a fifth under the measured ones, so the speeds are probably a tenth low.", "longitudinal_and_transverse_speeds_km_per_s": [4.59, 2.37], "at_300_k_w_per_m_k": 0.84, "at_high_temperature_w_per_m_k": 0.92}, "thermodynamics": {"method": "Our harmonic sums over the same r²SCAN+rVV10 modes of our DFT code, at constant volume.", "known_error": "They weren't checked against measurements. They leave out anharmonicity, expansion, the glass transition and the configurational entropy.", "heat_capacity_j_per_g_k": {"100 K": 0.143, "150 K": 0.213, "200 K": 0.267, "250 K": 0.309, "300 K": 0.339, "400 K": 0.379, "500 K": 0.403, "600 K": 0.417}, "vibrational_entropy_at_300_k_j_per_k_and_mole_of_atoms": 19.9, "zero_point_energy_mev_per_atom": 69.9}, "vibrations": {"method": "Our sums over the same harmonic r²SCAN+rVV10 modes and Allen–Feldman diffusivities of our DFT code, with the cells pooled. A participation ratio is 1 where all atoms share a mode's energy equally.", "known_error": "They weren't checked against measurements. In four cells of various glasses, VASP's wavenumbers agreed within about 5 cm⁻¹ (root mean square). So small a cell describes the lowest band poorly, and overstates a localised mode's participation ratio.", "columns": ["per cent of the modes", "their mean diffusivity in mm²/s", "per cent of the conductivity at 300 K", "their mean participation ratio at Γ", "per cent of the infrared intensity at Γ, by the Born charges of every cell"], "by_wavenumber_per_cm": {"0 to 50": [2.1, 0.836, 7.2, 0.2, 0.2], "50 to 100": [7.4, 0.48, 14.5, 0.25, 0.6], "100 to 150": [9.3, 0.373, 13.9, 0.3, 1.7], "150 to 200": [8.9, 0.325, 11.2, 0.38, 3.1], "200 to 250": [8.9, 0.285, 9.5, 0.39, 5.2], "250 to 300": [7.9, 0.271, 7.6, 0.38, 6.9], "300 to 350": [6.8, 0.274, 6.3, 0.36, 8.9], "350 to 400": [6.9, 0.258, 5.6, 0.34, 8.9], "400 to 450": [6.6, 0.248, 4.8, 0.32, 9.4], "450 to 500": [6.4, 0.252, 4.3, 0.28, 11.4], "500 to 550": [5.1, 0.26, 3.3, 0.25, 8.2], "550 to 600": [4.4, 0.266, 2.6, 0.23, 7.3], "600 to 650": [4.5, 0.274, 2.5, 0.25, 8.1], "650 to 700": [3.5, 0.318, 2.1, 0.25, 6.7], "700 to 750": [2.8, 0.323, 1.5, 0.23, 3.7], "750 to 800": [2.5, 0.346, 1.2, 0.24, 3.4], "800 to 850": [2.4, 0.301, 0.9, 0.18, 2.8], "850 to 900": [2.0, 0.242, 0.5, 0.12, 2.1], "900 to 950": [1.2, 0.145, 0.2, 0.07, 1.1], "950 to 1000": [0.4, 0.05, 0.0, 0.04, 0.3]}}, "dielectric_response": {"method": "Perturbation theory in r²SCAN+rVV10 by our DFT code, on a shifted 2×2×2 mesh, with the ions' part from the harmonic modes at Γ. One soft mode can dominate that part in a cell, so these are medians over every cell.", "known_error": "These weren't themselves checked against measurements. In 356 oxide cells both constants were a median 2% above those of a method in VASP, whose static constant erred by about 25% against measured oxides. That one was 1.6 to 1.8 times too high for five of nine films with much La or Zr, and only 0.4 to 0.6 of the four highest measured constants, those of Nb₂O₅, SrTa₂O₆, LaLuO₃ and a bismuth borate.", "electronic_dielectric_constant": 4.45, "static_dielectric_constant": 19.6, "mean_born_charges_e": {"Hf": 5.24, "Nb": 5.7, "O": -2.46}}, "run_times": ["r²SCAN+rVV10 relaxation, perturbation theory with a field and Allen–Feldman sums in our DFT code, 6 runs (100 to 103 atoms): 757 to 877 s each on 16 vCPUs (AMD EPYC)."]}